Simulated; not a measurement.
{"formula": "La3Au4Al2", "space_group": "C2/m", "property": "Bader charges", "method": {"name": "r²SCAN, with Bader's analysis of the density", "program": "our DFT code", "known_error": "In our tests on over 100 crystals, our DFT code's and VASP's mean charges of an element differed by 0.01 e in the median, and by about 0.3 e at most, in perchlorates, where our DFT code's match a calculation with all the electrons."}, "notes": ["Sites are numbered by element in the order of the structure's list, and are given only where an element's atoms differ by 0.05 e or more.", "A Bader charge is not an oxidation state: in a salt it's usually smaller, and in an alloy it also counts how the atoms share the space.", "Our own script averages the atoms' charges, and gives any maximum of the density on a bond between two like atoms of a non-metal or metalloid to those atoms.", "Electrons between the atoms, as in an electride, count as an atom's unless the density has a maximum there.", "The values leave out spin–orbit coupling."], "structure": {"cell": {"a": 11.395, "b": 4.599, "c": 8.908, "beta": 113.46}, "sites": [["La", "2a", 0, 0, 0], ["La", "4i", 0.366, 0, 0.3107], ["Au", "4i", 0.095, 0, 0.4101], ["Au", "4i", 0.2851, 0, 0.9268], ["Al", "4i", 0.3348, 0, 0.6635]], "relaxed_in": "r²SCAN", "starting_structure": "a calculated one from the Open Quantum Materials Database"}, "values": {"mean_charges_e": {"La": 1.56, "Au": -1.79, "Al": 1.25}, "charges_of_unlike_sites_e": {"La1": 1.65, "La2": 1.51, "Au1": -2.11, "Au2": -1.48}, "mean_basin_volumes_Å3": {"La": 22.3, "Au": 30.9, "Al": 11.8}}, "ground_state": {"method": "r²SCAN", "program": "our DFT code", "energy_above_hull_meV_per_atom": 4, "magnetic_order": "none"}, "run_times": {"this_property": ["Our DFT code, r²SCAN single point with Bader charges (9 atoms, 432 k-points): 14 s on 16 vCPUs (AMD EPYC)."]}}